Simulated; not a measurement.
{"formula": "C19H14IN", "space_group": "P-1", "property": "electric field gradients and quadrupole couplings", "method": {"name": "r²SCAN+rVV10", "program": "dft", "known_error": "In our tests on 74 crystals, 83 quadrupole couplings of various elements lay typically 10% from the measured ones, and within 25% four times in five, though small ones can be far off."}, "notes": ["The gradients are for atoms at rest. Vzz is the tensor's principal value of largest size. A coupling is the size of eQVzz/h, for the isotope's tabulated quadrupole moment Q (Stone, IAEA, INDC(NDS)-0833, 2021). A site's number counts its element's sites in the structure's order.", "Spin–orbit coupling is left out, which can move the gradients at and beside I. In our tests it moved some heavy elements' by next to nothing, and Bi's in Bi₂Se₃ by over half.", "Our tests had no ²H, and no ¹⁴N in a molecule. Where water or a CH₃, NH₃ or NH₄ group turns, a measured coupling is an average, and can be far smaller.", "The remaining notes are on the crystal's structure and ground state.", "In a crystal of molecules, the gap in r²SCAN+rVV10 was typically 35 to 45% narrower than by G₀W₀ in our tests."], "caution": "Some of these results are doubtful; see the notes after them.", "values": {"sites": {"C1": {"Vzz_1e21_V_per_m2": 2.97, "asymmetry": 0.14}, "C2": {"Vzz_1e21_V_per_m2": 1.31, "asymmetry": 0.29}, "C3": {"Vzz_1e21_V_per_m2": -2.57, "asymmetry": 0.12}, "C4": {"Vzz_1e21_V_per_m2": 2.24, "asymmetry": 0.37}, "C5": {"Vzz_1e21_V_per_m2": 2.03, "asymmetry": 0.13}, "C6": {"Vzz_1e21_V_per_m2": 2.81, "asymmetry": 0.06}, "C7": {"Vzz_1e21_V_per_m2": -2.26, "asymmetry": 0.76}, "C8": {"Vzz_1e21_V_per_m2": -2.25, "asymmetry": 0.84}, "C9": {"Vzz_1e21_V_per_m2": 1.83, "asymmetry": 0.65}, "C10": {"Vzz_1e21_V_per_m2": 2.76, "asymmetry": 0.32}, "C11": {"Vzz_1e21_V_per_m2": 2.19, "asymmetry": 0.26}, "C12": {"Vzz_1e21_V_per_m2": 2.68, "asymmetry": 0.79}, "C13": {"Vzz_1e21_V_per_m2": 2.75, "asymmetry": 0.16}, "C14": {"Vzz_1e21_V_per_m2": 2.03, "asymmetry": 0.78}, "C15": {"Vzz_1e21_V_per_m2": 0.61, "asymmetry": 0.5}, "C16": {"Vzz_1e21_V_per_m2": 2.7, "asymmetry": 0.14}, "C17": {"Vzz_1e21_V_per_m2": 2.91, "asymmetry": 0.07}, "C18": {"Vzz_1e21_V_per_m2": 2.89, "asymmetry": 0.18}, "C19": {"Vzz_1e21_V_per_m2": 3.02, "asymmetry": 0.34}, "H1": {"Vzz_1e21_V_per_m2": 2.9, "asymmetry": 0.06, "isotope": "2H", "quadrupole_coupling_size_MHz": 0.2, "highest_NQR_line_MHz": 0.153}, "H2": {"Vzz_1e21_V_per_m2": 3.02, "asymmetry": 0.07, "isotope": "2H", "quadrupole_coupling_size_MHz": 0.209, "highest_NQR_line_MHz": 0.16}, "H3": {"Vzz_1e21_V_per_m2": 2.85, "asymmetry": 0.07, "isotope": "2H", "quadrupole_coupling_size_MHz": 0.197, "highest_NQR_line_MHz": 0.151}, "H4": {"Vzz_1e21_V_per_m2": 2.9, "asymmetry": 0.09, "isotope": "2H", "quadrupole_coupling_size_MHz": 0.2, "highest_NQR_line_MHz": 0.154}, "H5": {"Vzz_1e21_V_per_m2": 2.99, "asymmetry": 0.06, "isotope": "2H", "quadrupole_coupling_size_MHz": 0.206, "highest_NQR_line_MHz": 0.158}, "H6": {"Vzz_1e21_V_per_m2": 3.0, "asymmetry": 0.11, "isotope": "2H", "quadrupole_coupling_size_MHz": 0.208, "highest_NQR_line_MHz": 0.162}, "H7": {"Vzz_1e21_V_per_m2": 2.89, "asymmetry": 0.06, "isotope": "2H", "quadrupole_coupling_size_MHz": 0.199, "highest_NQR_line_MHz": 0.153}, "H8": {"Vzz_1e21_V_per_m2": 2.86, "asymmetry": 0.07, "isotope": "2H", "quadrupole_coupling_size_MHz": 0.197, "highest_NQR_line_MHz": 0.152}, "H9": {"Vzz_1e21_V_per_m2": 2.78, "asymmetry": 0.03, "isotope": "2H", "quadrupole_coupling_size_MHz": 0.192, "highest_NQR_line_MHz": 0.145}, "H10": {"Vzz_1e21_V_per_m2": 2.78, "asymmetry": 0.04, "isotope": "2H", "quadrupole_coupling_size_MHz": 0.192, "highest_NQR_line_MHz": 0.146}, "H11": {"Vzz_1e21_V_per_m2": 2.84, "asymmetry": 0.07, "isotope": "2H", "quadrupole_coupling_size_MHz": 0.196, "highest_NQR_line_MHz": 0.15}, "H12": {"Vzz_1e21_V_per_m2": 2.83, "asymmetry": 0.07, "isotope": "2H", "quadrupole_coupling_size_MHz": 0.196, "highest_NQR_line_MHz": 0.15}, "H13": {"Vzz_1e21_V_per_m2": 2.77, "asymmetry": 0.02, "isotope": "2H", "quadrupole_coupling_size_MHz": 0.192, "highest_NQR_line_MHz": 0.145}, "H14": {"Vzz_1e21_V_per_m2": 2.85, "asymmetry": 0.07, "isotope": "2H", "quadrupole_coupling_size_MHz": 0.197, "highest_NQR_line_MHz": 0.151}, "N": {"Vzz_1e21_V_per_m2": -4.79, "asymmetry": 0.19, "isotope": "14N", "quadrupole_coupling_size_MHz": 2.37, "highest_NQR_line_MHz": 1.89}, "I": {"Vzz_1e21_V_per_m2": 107, "asymmetry": 0.14, "Vzz_axis": "towards a neighbouring C", "isotope": "127I", "quadrupole_coupling_size_MHz": 1787, "highest_NQR_line_MHz": 534}}}, "structure": {"cell": {"a": 9.258, "b": 9.5, "c": 10.217, "alpha": 111.69, "beta": 115.79, "gamma": 93.29}, "sites": [["C", "2i", 0.0131, 0.227, 0.2901], ["C", "2i", 0.0525, 0.204, 0.8207], ["C", "2i", 0.049, 0.5415, 0.7427], ["C", "2i", 0.0406, 0.3452, 0.2489], ["C", "2i", 0.0818, 0.7507, 0.1597], ["C", "2i", 0.1038, 0.7798, 0.6594], ["C", "2i", 0.1137, 0.3094, 0.7807], ["C", "2i", 0.0999, 0.6188, 0.1858], ["C", "2i", 0.1721, 0.5485, 0.6961], ["C", "2i", 0.1945, 0.6694, 0.6532], ["C", "2i", 0.2419, 0.3182, 0.7406], ["C", "2i", 0.2669, 0.4337, 0.6975], ["C", "2i", 0.3319, 0.0815, 0.6187], ["C", "2i", 0.3433, 0.2041, 0.7539], ["C", "2i", 0.3363, 0.1054, 0.1847], ["C", "2i", 0.4344, 0.9806, 0.6373], ["C", "2i", 0.4416, 0.879, 0.0745], ["C", "2i", 0.4565, 0.2216, 0.9077], ["C", "2i", 0.4502, 1.0004, 0.2091], ["H", "2i", 0.0845, 0.1407, 0.2842], ["H", "2i", 0.1015, 0.1067, 0.8332], ["H", "2i", 0.1248, 0.8714, 0.6256], ["H", "2i", 0.1317, 0.3498, 0.2099], ["H", "2i", 0.159, 0.8061, 0.1287], ["H", "2i", 0.1854, 0.5485, 0.1773], ["H", "2i", 0.2431, 0.0648, 0.4981], ["H", "2i", 0.2863, 0.6763, 0.6155], ["H", "2i", 0.2066, 0.0368, 0.1026], ["H", "2i", 0.3476, 0.1871, 0.2989], ["H", "2i", 0.3532, 0.8632, 0.9544], ["H", "2i", 0.4246, 0.8867, 0.5304], ["H", "2i", 0.3639, 0.1741, 0.129], ["H", "2i", 0.4661, 0.3169, 1.0134], ["N", "2i", 0.0189, 0.4187, 0.7779], ["I", "2i", 0.4569, 0.4496, 0.6391]], "relaxed_in": "r²SCAN+rVV10", "starting_structure": "a measured one from the Crystallography Open Database"}, "ground_state": {"method": "r²SCAN+rVV10", "program": "dft", "energy_above_hull_meV_per_atom": 210, "magnetic_order": "none"}, "notes_on_the_results": {"notes": ["By Löwdin's projections, I's p orbital along the axis of Vzz holds 1.12 electrons, and the two across it 1.93 each on average. These counts move charge from anions to cations, so they compare only between sites with like neighbours, and to about 0.03 electron. In our tests such counts followed large changes of a gradient, but not always those of about 10%.", "Where the asymmetry is near 1, Vzz's sign and axis say little."]}, "run_times": {"this_property": ["r²SCAN+rVV10 single point with electric field gradients (70 atoms, 4×4×4 k-mesh): 40 s on 16 vCPUs (Intel Xeon).", "r²SCAN+rVV10 single point (70 atoms, 4×4×4 k-mesh): 1.9 min on 16 vCPUs (Intel Xeon).", "Together these used 42 vCPU-minutes."]}}